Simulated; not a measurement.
{"material": "amorphous Si₆₁K₂₈B₁₁ oxide", "family": "silicate glasses and oxynitrides", "design": {"base": "Si", "second": "K", "second_percent": 28, "third": "B", "third_percent": 11, "fourth": null, "fourth_percent": 0, "nitrogen": 0}, "nominal_atomic_percent": {"B": 4.36, "K": 11.09, "O": 60.4, "Si": 24.16}, "method": "The learned potential PET-MAD-S 1.6 cooled 6 melts of about 101 atoms (starting temperature 4200 to 4400 K) at 120 K/ps, with its pressure corrected to DFT's, to 45% of their starting temperature, and then to 300 K in a few ps. r²SCAN+rVV10 then relaxed each glass's atoms and volume at 0 K. Springs kept the hot anions from pairing. So fast a quench leaves more disorder than a real glass has, and the composition may really crystallise or unmix. VASP then calculated the cells in r²SCAN+rVV10 at one k-point, without spin. A cell counts as relaxed if no force is over 0.15 eV/Å. A learned potential proposes how the ions follow a strain or a field, and directions in which it slides are pinned. That can leave one cell's modulus a fifth too high. The moduli are Voigt's averages, an upper bound. Neighbours are counted within 1.32 times the cation's usual distance to its three nearest anions, and their means are over the cations. The mean bond length averages each kind of bond's median. The formation energy is from the elements' crystals and molecules, whose runs had their own cutoff and k-meshes, with no correction. The electrons' responses are plain r²SCAN's. The spectrum is of independent electrons on a finer mesh, with the empty bands raised by HSE06's shift. Tauc's line is fitted where α is 30,000 to 200,000 per cm, and no gap is given where it ends well below the cells' lowest transitions. The index is at 633 nm, from ε∞ in a finite field, with that spectrum's dispersion.", "check_against_measurements": {"summary": "Against measurements on dense films and bulk glasses of oxides and oxynitrides, this method's mean error, and its root-mean-square error in a change, were: density 1% low and 5% (45 cases); Young's modulus 18% low and 21% (29 cases); index 1% high and 3% (34 cases); dielectric constant κ 3% low and 37% (76 cases); Tauc gap 13% low and 23% (31 cases, and 1 with no value). Over amorphous materials of all sorts, they were 1% high and 2% for 50 bond lengths, and 1% high and 13% for 53 coordination numbers. No formation energy or thermal conductivity was compared.", "properties": {"density": {"bar": "met", "least_change_taken_as_resolved": "12%"}, "Young's modulus": {"bar": "missed, with an error in a change of 21% (23% among films), against a bar of 11% and 64% for predicting no change", "least_change_taken_as_resolved": "26%"}, "refractive index": {"bar": "missed, with an error in a change of 4.1% among films, against a bar of 3.5% and 19% for predicting no change", "least_change_taken_as_resolved": "7%"}, "dielectric constant κ": {"bar": "missed, with an error in a change of 37% (45% among films), against a bar of 15% and 90% for predicting no change", "least_change_taken_as_resolved": "57%"}, "Tauc gap": {"bar": "missed, with an error in a change of 23%, against a bar of 9% and 39% for predicting no change", "least_change_taken_as_resolved": "26%"}, "mean bond length": {"bar": "missed, with an error in a change of 2.7% among films, against a bar of 2% and 22% for predicting no change", "least_change_taken_as_resolved": "4%"}, "mean coordination number": {"bar": "missed, with an error in a change of 13% (15% among films), against a bar of 10% and 69% for predicting no change", "least_change_taken_as_resolved": "17%"}}}, "density_g_per_cm3": {"mean": 2.214, "standard_error": 0.018, "cells": 6}, "youngs_modulus_gpa": {"mean": 35.326, "standard_error": 2.115, "cells": 5}, "refractive_index": {"mean": 1.473, "standard_error": 0.003, "cells": 4}, "static_dielectric_constant": {"mean": 5.423, "standard_error": 0.224, "cells": 4}, "tauc_gap_ev": {"mean": 6.382, "standard_error": 0.045, "cells": 4}, "mean_coordination": {"mean": 4.6, "standard_error": 0.055, "cells": 6}, "mean_bond_length_angstrom": {"mean": 2.091, "standard_error": 0.02, "cells": 6}, "formation_energy_ev_per_atom": {"mean": -2.802, "standard_error": 0.008, "cells": 6}, "reuss_lower_bound_on_youngs_modulus_gpa": 29.035, "neighbours": {"B": {"O": {"number": 3.074, "median_distance_angstrom": 1.383}}, "K": {"O": {"number": 6.463, "median_distance_angstrom": 2.856}}, "O": {"B": {"number": 0.227, "median_distance_angstrom": 1.383}, "K": {"number": 1.183, "median_distance_angstrom": 2.856}, "Si": {"number": 1.607, "median_distance_angstrom": 1.627}}, "Si": {"O": {"number": 4.027, "median_distance_angstrom": 1.627}}}, "spectrum": {"note": "Near and below the gap it includes the defect states that so fast a quench leaves.", "photon_energy_ev": [5.4, 5.9, 6.4, 6.9, 7.4, 7.9, 8.4, 8.9, 9.4], "epsilon_2": [0.006, 0.026, 0.074, 0.097, 0.139, 0.252, 0.361, 0.57, 0.93]}, "notes_on_the_results": {"remarks": ["Cell 2 gave no elastic constants. They came out unstable, which this method's noise can cause.", "HSE06's highest filled and lowest empty levels at Γ, which may be a defect's, lie 5.26, 4.87, 5.24, 5.37 eV apart in the cells. It puts the six levels on each side of the gap 1.01 eV further apart, on average, than r²SCAN does.", "Tauc's line is fitted to the cells' mean r²SCAN spectrum of independent electrons, raised by that much, where α is 30,000 to 200,000 cm⁻¹. α first reaches 10,000 cm⁻¹ at 6.15 eV and 100,000 cm⁻¹ at 8.60 eV.", "The cells' own indices are 1.478, 1.472, 1.477, 1.463, and those cells' mean density is 2.235 g/cm³."]}, "run_times": ["melt and quench on the learned potential PET-MAD-S 1.6 (with VASP's single points, to correct its pressure), 6 runs (97 to 103 atoms): 5,951 to 6,383 s each on 4 vCPUs (AMD EPYC).", "r²SCAN+rVV10 relaxation in VASP, 6 runs (97 to 103 atoms): 486 to 3,406 s each on 16 vCPUs (AMD EPYC).", "r²SCAN response to a field in VASP, 4 runs (97 to 103 atoms): 703 to 2,268 s each on 16 vCPUs (AMD EPYC, Intel Xeon).", "r²SCAN+rVV10 force constants in VASP, 4 runs (97 to 103 atoms): 462 to 1,414 s each on 16 vCPUs (AMD EPYC, Intel Xeon).", "r²SCAN+rVV10 elastic constants in VASP, 5 runs (97 to 103 atoms): 838 to 2,429 s each on 16 vCPUs (AMD EPYC, Intel Xeon).", "HSE06 levels in VASP, 4 runs (97 to 103 atoms): 167 to 294 s each on 16 vCPUs (AMD EPYC, Intel Xeon).", "r²SCAN optical spectrum in VASP, 4 runs (97 to 103 atoms): 600 to 1,291 s each on 16 vCPUs (AMD EPYC, Intel Xeon).", "r²SCAN response to a field in VASP (again, by damped steps, as the Born charges had missed their sum rule) (103 atoms): 3,022 s on 16 vCPUs (AMD EPYC).", "r²SCAN+rVV10 elastic constants in VASP, with no result: 1,372 s on 16 vCPUs (AMD EPYC)."]}